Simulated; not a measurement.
{"formula": "Sr2HfVO6", "space_group": "C2/m", "property": "Bader charges", "method": {"name": "r²SCAN+U (U = 1 eV on V), with Bader's analysis of the density", "program": "our DFT code", "known_error": "In our tests on over 100 crystals, our DFT code's and VASP's mean charges of an element differed by 0.01 e in the median, and by about 0.3 e at most, in perchlorates, where our DFT code's match a calculation with all the electrons."}, "notes": ["Sites are numbered by element in the order of the structure's list, and are given only where an element's atoms differ by 0.05 e or more.", "A Bader charge is not an oxidation state: in a salt it's usually smaller, and in an alloy it also counts how the atoms share the space.", "Our own script averages the atoms' charges, and gives any maximum of the density on a bond between two like atoms of a non-metal or metalloid to those atoms.", "The values leave out spin–orbit coupling.", "The remaining notes are on the crystal's structure and ground state.", "r²SCAN+U can choose the wrong magnetic order, or give one to a crystal that really has none.", "A U can give moments to a compound with one d electron that really has none, as it does the metal SrVO₃, and VO₂, whose ions really pair."], "structure": {"cell": {"a": 7.81, "b": 8.077, "c": 5.576, "beta": 134.39}, "sites": [["Sr", "4g", 0, 0.2492, 0], ["Hf", "2c", 0, 0, 0.5], ["V", "2d", 0, 0.5, 0.5], ["O", "4h", 0, 0.2549, 0.5], ["O", "4i", 0.2183, 0, 0.0109], ["O", "4i", 0.3004, 0, 0.5739]], "relaxed_in": "r²SCAN+U (U = 1 eV on V)", "starting_structure": "a calculated one from the Alexandria database"}, "values": {"mean_charges_e": {"Sr": 1.62, "Hf": 2.64, "V": 2.25, "O": -1.36}, "charges_of_unlike_sites_e": {"O1": -1.38, "O2": -1.37, "O3": -1.32}, "mean_basin_volumes_Å3": {"Sr": 15.8, "Hf": 9.6, "V": 6.7, "O": 12.9}}, "ground_state": {"method": "r²SCAN+U", "program": "our DFT code", "energy_above_hull_meV_per_atom": 22, "magnetic_order": "antiferromagnetic"}, "notes_on_the_results": {"notes": ["The remaining notes are on the crystal's structure and ground state.", "The crystal's relaxation began in space group P-1 with 10 atoms in the primitive cell, and ended within 0.03 Å of the higher symmetry of space group C2/m."]}, "run_times": {"this_property": ["Our DFT code, r²SCAN+U single point with Bader charges (20 atoms, 196 k-points, spin-polarised): 1.7 min on 16 vCPUs (AMD EPYC)."]}}